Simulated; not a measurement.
{"formula": "Ba4Ag2Ga", "space_group": "R-3m", "property": "magnetic ground state among collinear orders", "method": {"name": "r²SCAN", "program": "dft", "known_error": "On metals with no moment on V to Ni or in an f shell in our tests, it told rightly whether a magnet has a net moment or is an antiferromagnet in 4 of 7, gave moments to 7 of 18 that have no magnetic order, and made weak magnets' moments several times too large. Its competing phases and elements may have used any of our builds. Put on one zero, their energies agreed within 0.13 meV per atom in nine of ten, but about one magnetic run in fifty ended in another state."}, "notes": ["The moments are spins alone, and a site's is that within a sphere whose radius is about 0.4 of its atom's shortest bond.", "This is the lowest state found from five collinear starts."], "caution": "Some of these results are doubtful; see the notes after them.", "values": {"magnetic_order": "ferromagnetic", "kind_of_order_is_decided_in_this_method": false, "net_moment_μB_per_formula_unit": 0.38, "magnetisation_T": 0.016, "site_moments_μB": {"Ga": 0.08}, "spin_polarisation_at_fermi_level_percent": -7}, "structure": {"cell": {"a": 5.793, "c": 28.12}, "sites": [["Ba", "6c", 0, 0, 0.1217], ["Ba", "6c", 0, 0, 0.3719], ["Ag", "6c", 0, 0, 0.2493], ["Ga", "3a", 0, 0, 0]], "relaxed_in": "r²SCAN", "starting_structure": "a calculated one from the Alexandria database"}, "ground_state": {"method": "r²SCAN", "program": "dft", "energy_above_hull_meV_per_atom": 40}, "notes_on_the_results": {"notes": ["Its moments are too faint for the states to be ranked, so the kind of order isn't decided.", "The polarisation is averaged over about 0.1 eV, and is negative since it favours the minority spin.", "DFT often gives a metal weak moments that the real one lacks, so this one's may not be real."]}}